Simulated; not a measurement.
{"series": "Wet etching of Si(GeH₃)(SiH₃)(OH)–H, with 3 further water molecules", "what_changes": "the etchant", "about": "These values are gathered from the members' own records, and the series may have further members that aren't given here. A pair of members is compared in the methods that have both. The methods disagree on it if two put it in opposite orders, each by more than any stated margin, and it's otherwise too close to tell if one is within that margin. Signs are counted likewise. A percentage is null where the mean size is within the margin. Agreement between methods doesn't show that they're right.", "quantities": [{"quantity": "the free-energy barrier at 25 °C, in kJ/mol, as the largest rise from the separate reactants, their complex or an intermediate", "methods_and_checks": ["Each cluster is a free molecule, whose name gives the bond that breaks after a dash, or as atoms 1 and 2 of its SMILES, and one step's rate isn't a film's etch rate. The functionals' values are def2-TZVPD single points by PySCF 2.15.1, in SMD water unless another continuum is named, on B3LYP-D4's structures, which a learned potential proposed, and with B3LYP-D4's vibrations. Any CCSD(T) is Psi4 1.11's DLPNO, with MP2's correction to the basis limit and ωB97M-V's solvation. The separate reactants are the cluster alone, and the etchant with its waters, each at 1 mol/L but for water, which is pure. Every method's barrier is along the path whose top is the lowest found by ωB97M-V, though it may start from a minimum beside that path, and every method's highest free energy is on that same path, which needn't be the lowest by the other methods. These calculations missed their check against measurements. ωB97M-V's barriers are 13 kJ/mol (17%) off on average for molecules in water, and order 49 of 53 clearly different pairs rightly, but its differences are about as far off as the measured ones are large. Against films' etch rates it's 27 kJ/mol (30%) off for Si, Ge and their compounds, and 44 (54%) too low for metals' oxides. It orders only 24 of 35 clear pairs of films rightly, and wrongly makes nitride faster than silica in dilute HF, and Ge slower than Si in H₂O₂.", {"for": ["OH⁻"], "about": "Water's own path also runs in such a bath, so a barrier above water's doesn't mean that this etchant slows the step."}, {"for": ["H₂O₂, as an oxidant", "HO₂⁻, as an oxidant", "peracetic acid, as an oxidant"], "about": "In our oxidations by peroxides, ωB97M-V is on average 14 kJ/mol (about 12% of the barrier) above CCSD(T) at 100 highest saddles whose O–O is over 1.7 Å, by up to 49, but on average level with it at 292 shorter ones. So a barrier with a long O–O is probably too high, and its choice between two mechanisms with unlike O–O lengths is unreliable."}, {"for": ["H₂O₂, as an oxidant", "HO₂⁻, as an oxidant", "peracetic acid, as an oxidant"], "about": "The products' complex is the lowest oxidised form that was found, which may lie further steps beyond the last saddle."}], "members": [{"member": "water", "note": "Direct. Its record lists a doubt.", "ωB97M-V": 108.3, "PBE0-D3(BJ)": 97.7, "r²SCAN-D4": 86.8, "LC-ωPBE-D3(BJ)": 107.2, "ωB97M-V in C-PCM": 119.4}, {"member": "OH⁻", "note": "Associative.", "ωB97M-V": 50.5, "PBE0-D3(BJ)": 53.5, "r²SCAN-D4": 50.3, "LC-ωPBE-D3(BJ)": 54.8, "ωB97M-V in C-PCM": 47.7}, {"member": "HF", "note": "Associative.", "ωB97M-V": 68.0, "PBE0-D3(BJ)": 61.7, "r²SCAN-D4": 53.1, "LC-ωPBE-D3(BJ)": 70.5, "ωB97M-V in C-PCM": 74.5}, {"member": "F⁻", "note": "Associative.", "ωB97M-V": 83.9, "PBE0-D3(BJ)": 83.1, "LC-ωPBE-D3(BJ)": 95.0, "ωB97M-V in C-PCM": 75.1}, {"member": "HF₂⁻", "note": "Associative.", "ωB97M-V": 61.7, "PBE0-D3(BJ)": 59.4, "r²SCAN-D4": 49.2, "LC-ωPBE-D3(BJ)": 70.8, "ωB97M-V in C-PCM": 54.0}, {"member": "H₂O₂, as an oxidant", "note": "Oxidation in several steps.", "ωB97M-V": 126.7, "PBE0-D3(BJ)": 107.0, "r²SCAN-D4": 70.3, "LC-ωPBE-D3(BJ)": 145.1, "ωB97M-V in C-PCM": 130.4}, {"member": "HO₂⁻, as an oxidant", "note": "Oxidation in several steps.", "ωB97M-V": 64.9, "PBE0-D3(BJ)": 55.1, "r²SCAN-D4": 33.9, "LC-ωPBE-D3(BJ)": 91.4, "ωB97M-V in C-PCM": 60.3}, {"member": "peracetic acid, as an oxidant", "note": "Oxidation in several steps.", "ωB97M-V": 101.9, "PBE0-D3(BJ)": 86.1, "r²SCAN-D4": 61.7, "LC-ωPBE-D3(BJ)": 117.0, "ωB97M-V in C-PCM": 111.7}]}, {"quantity": "the path's highest free energy above the separate reactants at 25 °C, in kJ/mol", "methods_and_checks": ["Each cluster is a free molecule, whose name gives the bond that breaks after a dash, or as atoms 1 and 2 of its SMILES, and one step's rate isn't a film's etch rate. The functionals' values are def2-TZVPD single points by PySCF 2.15.1, in SMD water unless another continuum is named, on B3LYP-D4's structures, which a learned potential proposed, and with B3LYP-D4's vibrations. Any CCSD(T) is Psi4 1.11's DLPNO, with MP2's correction to the basis limit and ωB97M-V's solvation. The separate reactants are the cluster alone, and the etchant with its waters, each at 1 mol/L but for water, which is pure. Every method's barrier is along the path whose top is the lowest found by ωB97M-V, though it may start from a minimum beside that path, and every method's highest free energy is on that same path, which needn't be the lowest by the other methods. These calculations missed their check against measurements. ωB97M-V's barriers are 13 kJ/mol (17%) off on average for molecules in water, and order 49 of 53 clearly different pairs rightly, but its differences are about as far off as the measured ones are large. Against films' etch rates it's 27 kJ/mol (30%) off for Si, Ge and their compounds, and 44 (54%) too low for metals' oxides. It orders only 24 of 35 clear pairs of films rightly, and wrongly makes nitride faster than silica in dilute HF, and Ge slower than Si in H₂O₂.", {"for": ["OH⁻"], "about": "Water's own path also runs in such a bath, so a barrier above water's doesn't mean that this etchant slows the step."}, {"for": ["H₂O₂, as an oxidant", "HO₂⁻, as an oxidant", "peracetic acid, as an oxidant"], "about": "In our oxidations by peroxides, ωB97M-V is on average 14 kJ/mol (about 12% of the barrier) above CCSD(T) at 100 highest saddles whose O–O is over 1.7 Å, by up to 49, but on average level with it at 292 shorter ones. So a barrier with a long O–O is probably too high, and its choice between two mechanisms with unlike O–O lengths is unreliable."}, {"for": ["H₂O₂, as an oxidant", "HO₂⁻, as an oxidant", "peracetic acid, as an oxidant"], "about": "The products' complex is the lowest oxidised form that was found, which may lie further steps beyond the last saddle."}], "members": [{"member": "water", "ωB97M-V": 108.3, "PBE0-D3(BJ)": 97.7, "r²SCAN-D4": 86.8, "LC-ωPBE-D3(BJ)": 107.2, "ωB97M-V in C-PCM": 119.4}, {"member": "OH⁻", "ωB97M-V": 36.9, "PBE0-D3(BJ)": 38.3, "r²SCAN-D4": 31.8, "LC-ωPBE-D3(BJ)": 45.1, "ωB97M-V in C-PCM": 30.4}, {"member": "HF", "ωB97M-V": 68.0, "PBE0-D3(BJ)": 61.7, "r²SCAN-D4": 53.1, "LC-ωPBE-D3(BJ)": 70.5, "ωB97M-V in C-PCM": 74.5}, {"member": "F⁻", "ωB97M-V": 83.9, "PBE0-D3(BJ)": 83.1, "LC-ωPBE-D3(BJ)": 95.0, "ωB97M-V in C-PCM": 75.1}, {"member": "HF₂⁻", "ωB97M-V": 61.7, "PBE0-D3(BJ)": 59.4, "r²SCAN-D4": 49.2, "LC-ωPBE-D3(BJ)": 70.8, "ωB97M-V in C-PCM": 54.0}, {"member": "H₂O₂, as an oxidant", "ωB97M-V": 126.7, "PBE0-D3(BJ)": 107.0, "r²SCAN-D4": 70.3, "LC-ωPBE-D3(BJ)": 145.1, "ωB97M-V in C-PCM": 130.4}, {"member": "HO₂⁻, as an oxidant", "ωB97M-V": 64.9, "PBE0-D3(BJ)": 51.8, "r²SCAN-D4": 28.1, "LC-ωPBE-D3(BJ)": 91.4, "ωB97M-V in C-PCM": 55.1}, {"member": "peracetic acid, as an oxidant", "ωB97M-V": 101.9, "PBE0-D3(BJ)": 86.1, "r²SCAN-D4": 61.7, "LC-ωPBE-D3(BJ)": 117.0, "ωB97M-V in C-PCM": 111.7}]}, {"quantity": "the free energy of the whole reaction with the neutral reagent, between separate molecules with no explicit water at 25 °C, in kJ/mol", "methods_and_checks": ["Each cluster is a free molecule, whose name gives the bond that breaks after a dash, or as atoms 1 and 2 of its SMILES, and one step's rate isn't a film's etch rate. The functionals' values are def2-TZVPD single points by PySCF 2.15.1, in SMD water unless another continuum is named, on B3LYP-D4's structures, which a learned potential proposed, and with B3LYP-D4's vibrations. Any CCSD(T) is Psi4 1.11's DLPNO, with MP2's correction to the basis limit and ωB97M-V's solvation. The separate reactants are the cluster alone, and the etchant with its waters, each at 1 mol/L but for water, which is pure.", "Against eight measured equilibria, ωB97M-V's net reactions are 28 kJ/mol (109%) too favourable for the four in which HF replaces a borate's OH, and 6 (47%) off on average for the rest.", {"for": ["HF"], "about": "Against the NBS tables (Wagman et al., J. Phys. Chem. Ref. Data 11, Suppl. 2, 1982), ωB97M-V in SMD hydrates a lone HF 14 kJ/mol (43%) too weakly, and a water 4 kJ/mol (16%) too strongly, which by itself makes the side with HF too high."}], "members": [{"member": "water", "ωB97M-V": -75.5, "PBE0-D3(BJ)": -66.7, "r²SCAN-D4": -78.7, "LC-ωPBE-D3(BJ)": -71.3, "CCSD(T)": -73.6, "ωB97M-V in C-PCM": -83.0}, {"member": "HF", "ωB97M-V": -109.3, "PBE0-D3(BJ)": -98.3, "r²SCAN-D4": -113.9, "LC-ωPBE-D3(BJ)": -103.5, "CCSD(T)": -106.7, "ωB97M-V in C-PCM": -113.2}, {"member": "H₂O₂, as an oxidant", "ωB97M-V": -433.0, "PBE0-D3(BJ)": -424.9, "r²SCAN-D4": -427.9, "LC-ωPBE-D3(BJ)": -433.3, "CCSD(T)": -444.0, "ωB97M-V in C-PCM": -430.5}, {"member": "peracetic acid, as an oxidant", "ωB97M-V": -436.4, "PBE0-D3(BJ)": -425.9, "r²SCAN-D4": -421.8, "LC-ωPBE-D3(BJ)": -437.7, "CCSD(T)": -444.6, "ωB97M-V in C-PCM": -431.9}], "agreement": {"margin": 4.0, "all methods": {"on_each_member's_sign": {"agree": 4, "disagree": 0}, "on_each_pair's_order": {"agree": 5, "disagree": 1}}, "PBE0-D3(BJ) against ωB97M-V": {"on_each_member's_sign": {"agree": 4, "disagree": 0}, "on_each_pair's_order": {"agree": 5, "disagree": 0, "too_close_to_tell": 1}, "mean_difference": 9.6, "mean_absolute_difference_as_percent_of_the_mean_size": 3.6, "mean_absolute_difference_in_changes_between_members_as_percent_of_their_mean_size": 0.7}, "r²SCAN-D4 against ωB97M-V": {"on_each_member's_sign": {"agree": 4, "disagree": 0}, "on_each_pair's_order": {"agree": 5, "disagree": 0, "too_close_to_tell": 1}, "mean_difference": 2.97, "mean_absolute_difference_as_percent_of_the_mean_size": 2.6, "mean_absolute_difference_in_changes_between_members_as_percent_of_their_mean_size": 4.7}, "LC-ωPBE-D3(BJ) against ωB97M-V": {"on_each_member's_sign": {"agree": 4, "disagree": 0}, "on_each_pair's_order": {"agree": 5, "disagree": 0, "too_close_to_tell": 1}, "mean_difference": 2.1, "mean_absolute_difference_as_percent_of_the_mean_size": 1.1, "mean_absolute_difference_in_changes_between_members_as_percent_of_their_mean_size": 1.8}, "CCSD(T) against ωB97M-V": {"on_each_member's_sign": {"agree": 4, "disagree": 0}, "on_each_pair's_order": {"agree": 5, "disagree": 0, "too_close_to_tell": 1}, "mean_difference": -3.68, "mean_absolute_difference_as_percent_of_the_mean_size": 2.2, "mean_absolute_difference_in_changes_between_members_as_percent_of_their_mean_size": 3.6}, "ωB97M-V in C-PCM against ωB97M-V": {"on_each_member's_sign": {"agree": 4, "disagree": 0}, "on_each_pair's_order": {"agree": 5, "disagree": 0, "too_close_to_tell": 1}, "mean_difference": -1.1, "mean_absolute_difference_as_percent_of_the_mean_size": 1.7, "mean_absolute_difference_in_changes_between_members_as_percent_of_their_mean_size": 3.0}}}]}